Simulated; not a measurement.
{"formula": "Mg2SnSiAs4", "space_group": "I-4", "property": "point defect", "of": {"defect": "C on As's site"}, "method": {"name": "r²SCAN+rVV10 supercell at one k-point, searched from several starting structures in PBEsol, corrected for its size, and set against HSE06's band edges", "program": "VASP 6.6.1, with our DFT code for the band edges and the permittivity, and pydefect 0.10.1 for the correction", "known_error": "Twenty-four acceptors' levels were 0.26 eV from measured ones on average, and mostly too deep, and localised holes were up to 0.8 eV too deep; formation energies were 0.5 eV off for Schottky and Frenkel pairs, nearly all in halides, and a like calculation of neutral oxygen vacancies was 0.8 eV off."}, "notes": ["Charges from +1 to −1 were calculated, in a supercell of 48 atoms whose images lie 11.0 Å apart. There, at one mean-value k-point, away from Γ, VASP relaxed ten defect structures with PBEsol, and then, with r²SCAN+rVV10, the best at each charge that the defect held. A relaxation stops, often at its first step in the second functional, once it is predicted to gain under 4 meV more in the first or 8 meV in the second, and that gain is counted. One that runs out of steps may have up to 50 meV left. The size correction (after Kumagai and Oba) uses a static permittivity of 11.3 to 11.8 by axis.", "Only the nearest neighbours are listed, so longer bonds may be left out.", "The remaining notes are on the crystal's structure and ground state.", "The gap in r²SCAN+rVV10 is typically 20 to 30% too narrow, by our tests."], "caution": "Some of these results are doubtful; see the notes after them.", "values": {"host_band_gap_eV": 1.89, "stable_charges": [0, -1], "further_charges_may_be_stable": true, "transition_levels": [{"charges": "0/-1", "above_valence_band_eV": 0.18, "below_conduction_band_eV": 1.71}], "formation_energy_with_fermi_level_at_valence_band_top_eV": {"0": 3.42, "-1": 3.6}, "formation_energy_with_fermi_level_in_mid_gap_eV": 2.65, "growth_for_these_energies": {"favours_the_defect": "most", "chemical_potentials_from_elements_at_0_K_eV": {"C": -0.39, "As": -0.06}, "in_equilibrium_with": ["solid MgSiAs₂ from the Materials Project", "solid Mg₃As₂ from the Materials Project", "solid MgAs₄ from the Materials Project", "solid SiC from the Materials Project"]}, "unpaired_electrons": {"0": 1, "-1": 0}}, "structure": {"cell": {"a": 5.979, "c": 11.294}, "sites": [["Mg", "2a", 0, 0, 0], ["Mg", "2c", 0, 0.5, 0.25], ["Sn", "2b", 0, 0, 0.5], ["Si", "2d", 0, 0.5, 0.75], ["As", "8g", 0.2297, 0.268, 0.8665]], "relaxed_in": "r²SCAN+rVV10", "starting_structure": "a calculated one from the Open Quantum Materials Database"}, "ground_state": {"method": "r²SCAN+rVV10", "program": "our DFT code", "energy_above_hull_meV_per_atom": 3, "magnetic_order": "none"}, "notes_on_the_results": {"notes": ["Aligned by the mean electrostatic potential, HSE06's valence-band top lies 0.19 eV below r²SCAN+rVV10's, and its conduction-band bottom 0.11 eV above r²SCAN+rVV10's, whose gap is 1.58 eV with the supercell's settings. These values leave out spin–orbit coupling, which narrows the ground state's gap by 0.06 eV. Unless it is said below, a deep level stays put while those edges move, so its depth changes by that edge's shift.", "At the level (0/−1) the hole is localised on a pair of As that were 3.81 Å apart, though it is at the point of spreading. Its energy is taken from the orbital that it empties, in the distorted cell with that orbital filled, since r²SCAN would spread it out, and moves with the valence-band top from r²SCAN to HSE06. In our tests holes that spread this far over their neighbours came out 0.2 to 0.3 eV too deep in a cell of the usual size. So this acceptor may really be shallow. It isn't known whether the defect can turn positive, since no starting structure put a second hole into the first one's distortion.", "At a charge of −1, it has 1 Si at 1.83 Å, 2 Mg at 2.19 to 2.22 Å and 1 Sn at 2.19 Å, where As had 1 Si at 2.35 Å, 2 Mg at 2.59 to 2.63 Å and 1 Sn at 2.61 Å. At a charge of 0 the defect has the localised hole. It is shared by two As, which close from 3.81 to 3.58 Å and hold 26% and 19% of its orbital.", "These energies put the crystal 3 meV per atom above its competing phases of other formulas, which is within the functional's error, so it is taken as level with them, which narrows the chemical potentials' range or fixes them.", "The following capture's numbers are only for information, and aren't settled, since the carrier is loosely trapped, and in GaN such a one's emission came out 0.8 eV too low. At a charge of 0 the defect can capture an electron from the conduction-band bottom, which frees 1.71 eV. The atoms then move, by 2.5 amu^½ Å in mass-weighted distance, and give 0.24 eV to phonons, so the emission peaks at 1.47 eV. Of that relaxation, 0.05 eV is the correction for the cell's size, mostly for the ions' polarisation beyond it. The motion and its forces are only those within the cell. By the forces that set off that motion, the phonons' mean energy is 32 meV, and so the Huang–Rhys factor is 7.4. That makes the band 0.21 eV wide at half its height in the cold, and 0.28 eV at 300 K. The two states' parabolas cross 2.3 eV up, which is the classical barrier to capture without light. Any error in HSE06's gap passes into these energies."]}, "run_times": {"this_property": ["Our DFT code, r²SCAN single point, 2 runs (8 atoms): 8 s (4×4×4 k-mesh) and 13 s (200 k-points) on 4 vCPUs (AMD EPYC).", "Our DFT code, r²SCAN single point with band energies, 2 runs (8 atoms, 4×4×4 k-mesh): 10 s (bands at 18 k-points) and 19 s (bands at 62 k-points) on 4 vCPUs (AMD EPYC).", "Our DFT code, HSE06 single point with band energies (8 atoms, 4×4×4 k-mesh, bands at 3 k-points): 59 s on 16 vCPUs (AMD EPYC).", "Our DFT code, r²SCAN single point with band energies (8 atoms, 5×5×5 k-mesh, bands at 4 k-points): 9 s on 4 vCPUs (AMD EPYC).", "Our DFT code, r²SCAN DFPT Γ-point phonons, permittivity and Born charges with their ground state (8 atoms, 75 k-points, 7×7×7 k-mesh for the density and further k-points of its own for the field's response): 69 s on 16 vCPUs (AMD EPYC).", "pydefect, finite-size charge corrections, 12 runs: 2 to 3 s each on 4 vCPUs (AMD EPYC), summing to 29 s.", "Its runs, timed or not, include those on the perfect crystal, and any on an element, but not those behind its hull of competing phases."]}}